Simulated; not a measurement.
{"formula": "PdCr(NH3)4O4", "space_group": "I4_1/amd", "property": "orbital make-up of the electronic states", "method": {"name": "r²SCAN+rVV10, with Löwdin's projections of the states", "program": "our DFT code", "known_error": "In our tests on 61 crystals, our DFT code and VASP agreed within 0.05 eV on a centre and 1 point on a share nine times in ten, but another choice of orbitals often changes a share by 10 to 60% of itself, and typically moves a centre by 0.1 eV, or by 0.3 for an early metal's d and 0.7 for a metal's p."}, "notes": ["Our DFT code projects the states on free atoms' orbitals, made orthogonal by Löwdin's method, and our own script averages over energy, so counts and shares are approximate.", "A shell's centre is the mean energy of the middle 80% of its filled states, over all its element's atoms, and its marks are the means around their 10% and 90% points. Its count includes its share of the bonds, so a formally empty shell has one too.", "What a shell has below the lowest energy that is counted, as in the 2s bands of N, O and F, is left out, so its count can be short.", "Energies are from the valence-band top, and states are counted down to −12 eV. A shell may have gaps between its marks, so its centre is a mean and needn't be a level. Weight in a distant band can pull a mark far out, and the centre too.", "The shares of the highest filled and the lowest empty state are means over any states that are degenerate with them. Those within 0.3 eV can differ, since a flatter band nearby can outweigh that state.", "The rest of the states lies in shells that aren't named, such as most elements' outer s, or in no orbital, as between the atoms. Most metals' empty p shells aren't projected on, so their neighbours' counts and shares take in part of that weight.", "The remaining notes are on the crystal's structure and ground state.", "In a chromate or an alkali metal's vanadate, the gap in r²SCAN+rVV10 can be too wide, as four were by 15 to 23% in our tests."], "values": {"filled_shells": {"Pd 4d": {"electrons_per_atom": 8.7, "centre_eV": -1.0, "lower_mark_eV": -5.1, "upper_mark_eV": 0.0}, "Cr 3d": {"electrons_per_atom": 3.9, "centre_eV": -3.85, "lower_mark_eV": -4.5, "upper_mark_eV": -3.5}, "O 2p": {"electrons_per_atom": 4.7, "centre_eV": -2.35, "lower_mark_eV": -4.3, "upper_mark_eV": -0.9}, "N 2p": {"electrons_per_atom": 4.3, "centre_eV": -5.51, "lower_mark_eV": -7.2, "upper_mark_eV": -2.2}, "H 1s": {"electrons_per_atom": 0.4, "centre_eV": -6.71, "lower_mark_eV": -7.4, "upper_mark_eV": -4.5}}, "shares_within_0.3_eV_of_the_valence_band_top_percent": {"Pd 4d": 77, "N 2p": 8, "O 2p": 2, "the rest": 13}, "shares_within_0.3_eV_of_the_conduction_band_bottom_percent": {"Cr 3d": 53, "O 2p": 37, "H 1s": 3, "N 2p": 2, "the rest": 5}, "shares_of_the_highest_filled_state_percent": {"Pd 4d": 77, "N 2p": 8, "O 2p": 1, "the rest": 13}, "shares_of_the_lowest_empty_state_percent": {"Cr 3d": 53, "O 2p": 34, "H 1s": 5, "N 2p": 1, "the rest": 7}}, "structure": {"origin_choice": 2, "cell": {"a": 7.256, "c": 15.15}, "sites": [["Pd", "4a", 0, 0.75, 0.125], ["Cr", "4b", 0, 0.25, 0.375], ["O", "16h", 0, 0.0646, 0.3127], ["N", "16h", 0, 0.031, 0.1265], ["H", "16h", 0, 0.0674, 0.1922], ["H", "32i", 0.1142, 0.0889, 0.0977]], "relaxed_in": "r²SCAN+rVV10", "starting_structure": "a measured one from the Crystallography Open Database"}, "ground_state": {"method": "r²SCAN+rVV10", "program": "our DFT code", "energy_above_hull_meV_per_atom": 60, "magnetic_order": "none"}, "run_times": {"this_property": ["Our DFT code, r²SCAN+rVV10 single point with density of states (44 atoms, 4×4×4 k-mesh, 9×9×9 k-mesh for the density of states): 33 s on 16 vCPUs (AMD EPYC)."]}}